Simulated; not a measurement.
{"formula": "CsRbSr2Bi2", "space_group": "P4mm", "property": "refractive index and optical absorption", "method": {"name": "r²SCAN with spin–orbit coupling, by independent particles, with the shift that would give HSE06's gap without the coupling, and without excitons, local fields or phonons", "program": "dft", "known_error": "In our tests it missed 15 measured gaps of compounds of Tl, Pb or Bi by 0.4 eV on average, mostly too low, and eight refractive indices were 4% too high."}, "notes": ["Each transition is smeared by 0.1 eV, which limits how well an onset is placed.", "The remaining notes are on the crystal's structure and ground state.", "Without spin–orbit coupling, the gap in r²SCAN+rVV10 of a compound of Pb, Bi or Po can be far wider than the real one, as it is in PbTe and Bi₂Te₃.", "With spin–orbit coupling a gap in r²SCAN+rVV10 is usually too narrow, so it needn't be nearer the real one than the gap without."], "caution": "Some of these results are doubtful; see the notes after them.", "structure": {"cell": {"a": 5.72, "c": 8.821}, "sites": [["Cs", "1a", 0, 0, 0], ["Rb", "1b", 0.5, 0.5, 0.2622], ["Sr", "2c", 0.5, 0, 0.6323], ["Bi", "1a", 0, 0, 0.4305], ["Bi", "1b", 0.5, 0.5, 0.836]], "relaxed_in": "r²SCAN+rVV10", "starting_structure": "a calculated one from the Open Quantum Materials Database"}, "values": {"refractive_index_at_long_wavelengths": 2.63, "electronic_permittivity": 6.92, "refractive_index_at_589_nm": 3.28, "refractive_index_at_589_nm_by_polarisation": {"across c": 3.33, "along c": 3.2}, "birefringence_at_long_wavelengths": 0.018, "birefringence_at_589_nm": 0.133, "abbe_number": null, "onset_of_direct_absorption_at_1_per_μm_eV": 1.33, "onset_above_band_gap_eV": 0.41, "onset_of_direct_absorption_at_10_per_μm_eV": 1.95, "direct_absorption_at_589_nm_per_μm": 14, "efficiency_of_an_ideal_solar_cell_0.5_μm_thick_by_direct_absorption_percent": 20.8}, "ground_state": {"method": "r²SCAN+rVV10", "program": "dft", "energy_above_hull_meV_per_atom": 15, "magnetic_order": "none"}, "notes_on_the_results": {"notes": ["Every transition is moved up by 0.09 eV, which without the coupling would make the least direct gap 1.34 eV, as in HSE06. The coupling narrows r²SCAN's least direct gap by 0.40 eV, to 0.85 eV, which the shift makes 0.94 eV. It narrows r²SCAN's band gap by 0.30 eV, and the same change turns the 1.22 eV in HSE06 into 0.92 eV.", "Direct absorption that is under 1 per μm, but can still matter in a thick piece, begins at the least direct gap of 0.94 eV.", "Some polarisation reaches 1 per μm at 1.29 eV, and at 1.43 eV all of them do, a spread of 0.13 eV. By axis, it is first reached at 1.29 eV across c and 1.43 eV along c.", "Up to 8 eV, the mean ε₂, smoothed by 0.1 eV, has a peak of 9.7 at 2.7 eV.", "Light of 589 nm lies above the direct gap, so the index there is the real part of a complex one, which we haven't tested and which can change fast with the wavelength. The mean index rises by 0.1488 from 656 to 486 nm, for an Abbe number of 15.4, which doesn't count, since the crystal absorbs at or near those wavelengths.", "Sunlight (AM1.5G) offers 52.0 mA/cm² above the band gap of 0.92 eV, of which a film 500 nm thick on a mirror, with no reflection at its front, absorbs 36.1. With only the radiative loss of a perfect absorber with that gap, a film's efficiency would be 20.8%.", "Without the coupling, by the same functional and shift, absorption would reach 1 per μm at 1.66 eV, which is 0.44 eV above its band gap of 1.22 eV; the spread between polarisations would be 0.16 eV; at 589 nm the absorption would be 8.1 per μm and the index 3.29; a film's efficiency would be 20.6%."]}, "run_times": {"this_property": ["r²SCAN single point, 2 runs (6 atoms): 11 s (36 k-points) and 20 s (150 k-points) on 4 vCPUs (Intel Xeon).", "r²SCAN single point with band energies, 2 runs (6 atoms, 36 k-points): 14 s (bands at 22 k-points) and 21 s (bands at 65 k-points) on 4 vCPUs (Intel Xeon).", "HSE06 single point with band energies (6 atoms, 75 k-points, bands at 5 k-points): 16 s on 16 vCPUs (AMD EPYC).", "r²SCAN+SOC single point with band energies (6 atoms, 36 k-points, with a search for the band edges over many further k-points): 11 s on 16 vCPUs (Intel Xeon).", "r²SCAN+SOC single point with independent-particle optics (6 atoms, 108 k-points, 6,912-point k-mesh for the optics, 184 bands): 5.3 min on 16 vCPUs (AMD EPYC).", "r²SCAN single point with independent-particle optics (6 atoms, 108 k-points, 6,912-point k-mesh for the optics, 92 bands): 2.3 min on 16 vCPUs (Intel Xeon).", "r²SCAN single point with independent-particle optics (6 atoms, 64 k-points, 92 bands, k·p interpolation between the k-points): 59 s on 4 vCPUs (Intel Xeon).", "Together these used 2.3 vCPU-hours."]}}